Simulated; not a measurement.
{"material": "amorphous Sm₀.₉Si₀.₁O₁.₅₅ on 4H-SiC", "family": "amorphous insulators on GaN and silicon carbide", "design": {"channel": "4H-SiC", "host": "Sm", "guest": "Si", "share": 0.1, "nitrogen": 0}, "what": "band alignment of amorphous Sm₀.₉Si₀.₁O₁.₅₅ on 4H-SiC(0001)", "method": "The line-up is the mean of 10 stacks in r²SCAN, and the insulator's edges are the median of 6 vibrating cells in dielectric-dependent PBE0. All were quenched with the learned potential PET-MAD. The channel's edges are HSE06's, with spin–orbit coupling. The code is our DFT code, but for the channel's lattice and spin–orbit shift and the permittivity, which are VASP's. The interfaces are abrupt, with no interlayer. A stack has a gap if r²SCAN gives it over 0.3 eV at its one k-point. The others are averaged in, and the barriers are unsound if they are the majority. The optical permittivity is from r²SCAN in VASP.", "check_against_measurements": {"summary": "Barriers for holes were compared with 18 photoemission values from three groups, mostly of simple oxides on GaN. A change of insulator within one group's values was 0.63 eV off, against 1.03 eV for predicting no change, but among the metal oxides alone it was hardly better than predicting no change. Barriers for electrons failed the same check (1.6 eV off, no better than no change), and oxynitrides, the interface's own dipole and the other properties are unchecked.", "properties": {"barrier for holes": {"bar": "missed, with an error in a change of 0.63 eV, where 0.5 was allowed and predicting no change gives 1.03", "least_change_taken_as_resolved": "0.65 eV"}}, "failed": {"barrier for electrons": "an error in a change of 1.63 eV, against a bar of 0.50 and 1.60 for predicting no change"}}, "caveats": ["The learned potential treated Sm as Y. DFT has Sm with its 4f shell in the core, so the edges leave out any 4f levels.", "The hybrid's gaps of these glasses can miss those of real films by about 2 eV either way. Silica's is 9.9 eV against a measured 8.9 (Afanas'ev and Stesmans, 2000), and MgO's barriers on GaN are 2.3 eV for holes and 0.1 for electrons, against a measured 1.2 and 2.8 (Supardan and colleagues, 2019)."], "caution": "Some of these results are doubtful; see the notes after them.", "percent_of_stacks_with_a_gap": 100.0, "channel_gap_ev": 3.137, "values": {"electron_barrier_ev": 0.27, "hole_barrier_ev": 2.089, "insulator_gap_ev": 5.496, "density_g_cm3": 6.639, "optical_permittivity": 3.79}, "standard_errors_of_sampling": {"electron_barrier_ev": 0.157, "hole_barrier_ev": 0.136, "insulator_gap_ev": 0.096, "density_g_cm3": 0.063, "optical_permittivity": 0.039}, "definitions": "The barrier for holes is the channel's valence edge less the insulator's, and that for electrons is the insulator's conduction edge less the channel's. By our own rule, the glass's valence edge passes over one filled level for every 20 anions, which in oxides usually puts it 0.2 to 0.7 eV under the highest, and with nitrogen can put it further. Its conduction edge passes over up to as many empty levels that are spread over fewer than ten atoms.", "notes_on_the_results": {"known_limit": "Against 12 measured cases on GaN and SiC, ten of this method's conduction edges were within about 0.8 eV, as often high as low. MgO's was about 3 eV too low, and that of an oxide of Al and Ti 1.5 eV too high. So a change in the barrier for electrons between insulators was no better than predicting none. Where our DFT code holds a lanthanide's 4f shell in the core, it uses pslibrary's PAW files with an added f projector. That projector was set by agreement with VASP, so a repeat in VASP isn't wholly independent. "}, "run_times": ["r²SCAN and HSE06 on the channel's crystal in our DFT code (8 atoms): 8 s on 16 vCPUs (Intel Xeon).", "melt, quench and vibrations of the glass with PET-MAD, 6 runs (97 atoms): 747 to 2,359 s each on 4 vCPUs (AMD EPYC, Intel Xeon).", "r²SCAN relaxation of the glass in our DFT code, 6 runs (97 atoms): 131 to 551 s each on 16 vCPUs (AMD EPYC, Intel Xeon).", "levels of the glass in our DFT code, once with HSE06 and twice with dielectric-dependent PBE0, 6 runs (97 atoms): 190 to 382 s each on 16 vCPUs (AMD EPYC).", "melt and quench of the insulator on the channel with PET-MAD, 10 runs (272 atoms): 1,001 to 2,821 s each on 16 vCPUs (AMD EPYC).", "r²SCAN relaxation of the stack in our DFT code, 10 runs (368 atoms): 219 to 696 s each on 16 vCPUs (AMD EPYC, Intel Xeon)."]}